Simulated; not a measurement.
{"material": "amorphous Ta₂O₅", "defect": "Cl in place of O", "method": "These results are calculated by density functional theory, in the hybrid HSE06 unless a key names another functional. The film is modelled by 6 periodic cells, with no surface, which were chosen from 8 for a low energy and a wide gap. First the learned potential PET-MAD-S 1.6 quenched them from the melt at about 70 K/ps, with springs to keep hot anions from pairing. r²SCAN then aged each by keeping whichever of over 100 local disturbances lowered it, and r²SCAN+rVV10 relaxed it to zero stress. Plain r²SCAN then relaxed its atoms once more. Each site is a random O atom of a cell. The film only relaxes about the defect, and isn't melted or annealed with it, so an impurity that was there during growth may be bonded otherwise. Our plane-wave PAW DFT code relaxed each charge at fixed volume and spin, first in r²SCAN (500 eV) from distorted starts and from the neighbouring charges' structures, and then in HSE06 (450 eV) from the best of those, at Γ. Spin–orbit coupling and zero-point motion are left out. Charged cells have Kumagai and Oba's correction, and vertical levels that of Gake et al., both in our own code, with the film's dielectric constants from perturbation theory in r²SCAN, at Γ in one to three of its cells.", "known_error": "In our tests, mostly on vacancies, H and main-group guests in oxides and nitrides, a site's thermodynamic level in HSE06 moved by 0.05 eV in VASP at the same structures (root mean square), by 0.2 in a cell four times as large, and by 0.2 with 60% more starts, which moved a mean of six sites by 0.1. Most hardly moved, and a few by 1 eV or more. Those starts moved HSE06's vertical levels by 0.4 eV, and formation energies in both HSE06 and r²SCAN by 0.2, apart from two sites in Si₃N₄. Where we compared them, HSE06's gaps of such cells lay from about 1.5 eV under measured ones (SiO₂ and AlN) to about 1 over (Nb₂O₅), so whether a level near an edge is in a real film's gap isn't settled.", "check_against_measurements": "In HSE06, eleven vertical levels in amorphous oxides were 0.9 eV from measured absorption, photoemission and detrapping energies (root mean square), which misses our bar of 0.6, though an absorption also has the attraction that these leave out. The error in a change was 1.2 eV, against 2.1 for predicting none. HSE06's thermodynamic levels in two silicate glasses failed against redox potentials in melts: under 80% of pairs were in order, and changes were worse than predicting none. A melt compensates each charge and these cells don't, and the errors follow the defect's charge, by about 1 eV for each unit.", "definitions": "A level is the Fermi level at which two relaxed charges are equal in energy, whatever barrier lies between them. A vertical level keeps the atoms of its first charge, and has no attraction between electron and hole. Each method's edges are its own highest filled and lowest empty levels of the same cell with nothing added. They can be tail states, and they and the film's own traps can lie on the miscoordinated atoms that a fast quench leaves. U is the level at which a charge gains an electron less that at which it loses one. It is given only at sites where every carrier is on or beside the defect, so its mean needn't be the difference of the mean levels. A carrier counts as spread if under about half of it lies in a sphere of 15 atoms' volume. So small a cell can't hold a shallow, hydrogen-like state. A state with no unpaired electron is spin-restricted. Each method has its own state of each charge, which is the lowest that it found, except that one with a spread carrier has to be 0.7 eV lower to count, and one with a carrier trapped elsewhere 0.5 eV. Charges that weren't tried can be lower, as the film itself can trap further carriers. A bond is any contact within 0.45 Å of the covalent radii's sum that no third atom bridges at over 80°. Formation energies have the Fermi level at the method's own valence edge, and exchange atoms with Cl₂ molecules and O₂ molecules. They leave out what the glass itself gained, where undoing the defect shows a gain. An atom's spin or share is that in its Voronoi cell.", "charges_tried": ["+1", "0", "−1"], "site": "5 of 6", "place_angstrom": [9.59, 8.35, 9.29], "bonds_of_the_O_that_was_there_in_r2scan": "Ta at 1.91, Ta at 1.97 Å", "the_host_cells_atoms_by_number_of_bonds_in_r2scan": {"O": {"2": 46, "3": 28, "4": 1}, "Ta": {"5": 4, "6": 22, "7": 4}}, "structure_before_relaxing_made_from_the_r2scan_host": {"lattice_angstrom": [[11.188, -0.169, 0.145], [-0.169, 11.082, -0.002], [0.145, -0.003, 11.201]], "positions_angstrom": {"O1": [6.1, 0.51, 3.44], "O2": [3.11, 2.19, 7.35], "O3": [4.38, 4.87, 0.02], "O4": [6.13, 5.09, 5.58], "O5": [0.82, 10.47, 2.0], "O6": [4.6, 9.61, 4.82], "O7": [9.09, 10.78, 1.97], "O8": [0.57, 0.98, 8.39], "O9": [0.73, 4.13, 7.54], "O10": [9.71, 7.68, 3.4], "O11": [3.5, 2.63, 1.59], "O12": [4.01, 9.97, 1.25], "O13": [8.76, 10.92, 9.41], "O14": [4.6, 9.09, 10.07], "O15": [3.33, 5.51, 2.93], "O16": [3.1, 0.1, 9.02], "O17": [5.71, 1.5, 1.23], "O18": [4.59, 2.23, 10.13], "O19": [6.05, 4.83, 8.09], "O20": [6.39, 0.8, 9.21], "O21": [9.71, 0.14, 6.88], "O22": [9.81, 6.3, 5.38], "O23": [10.11, 3.0, 6.06], "O24": [3.86, 6.84, 5.2], "O25": [0.37, 4.98, 4.87], "O26": [10.15, 3.55, 3.37], "O27": [6.95, 10.17, 12.5], "O28": [2.79, 3.98, 9.33], "O29": [-0.03, 6.55, 7.56], "O30": [8.14, 2.35, 8.05], "O31": [9.14, 8.61, 0.85], "O32": [0.93, 9.66, 8.52], "O33": [7.57, 3.11, 5.21], "O34": [7.09, 9.66, 7.77], "O35": [0.01, 6.6, 10.35], "O36": [0.49, 1.55, 3.14], "O37": [0.89, 6.17, 2.88], "O38": [8.79, 1.08, 3.94], "O39": [1.52, 7.44, 5.15], "O40": [5.89, 5.18, 2.36], "O41": [2.36, 9.25, 3.44], "O42": [8.45, 7.59, 7.0], "O43": [1.82, 1.86, 10.88], "O44": [2.09, 7.64, 9.39], "O45": [1.74, 10.23, 5.74], "O46": [2.69, 7.3, 1.06], "O47": [7.92, 6.28, 9.79], "O48": [4.79, 10.83, 7.16], "O49": [7.19, 0.45, 6.14], "O50": [6.9, 3.79, 10.48], "O51": [0.43, 8.21, 1.3], "O52": [1.65, 4.66, 0.56], "O53": [2.71, 4.32, 5.5], "O54": [5.72, 6.98, 11.16], "O55": [10.16, 5.57, 1.59], "O56": [7.99, 1.14, 0.3], "O57": [3.09, 0.8, 3.71], "O58": [7.5, 2.82, 2.52], "O59": [0.53, 1.07, 5.44], "O60": [8.24, 5.35, 3.58], "O61": [7.25, 9.03, 10.39], "O62": [5.06, 3.07, 3.88], "O63": [3.33, 8.65, 7.23], "O64": [7.87, 9.23, 5.02], "O65": [10.68, -0.37, -0.19], "O66": [5.18, 7.85, 2.11], "O67": [5.91, 7.12, 8.54], "O68": [3.61, 5.64, 7.52], "O69": [5.64, 2.48, 7.24], "O70": [10.62, 9.77, 4.23], "O71": [2.04, 9.85, 10.88], "O72": [10.64, 8.9, 6.71], "O73": [8.71, 4.79, 7.34], "O74": [5.92, 7.94, 6.22], "Ta75": [8.67, 10.23, 11.2], "Ta76": [4.54, 1.67, 2.87], "Ta77": [6.48, 2.0, 10.72], "Ta78": [6.83, 4.14, 3.71], "Ta79": [2.9, 3.38, -0.1], "Ta80": [3.0, 8.69, 5.35], "Ta81": [2.57, 3.99, 7.44], "Ta82": [1.21, 0.3, 10.06], "Ta83": [7.77, 7.99, 8.67], "Ta84": [10.18, 5.46, 3.55], "Ta85": [0.65, 6.26, 0.85], "Ta86": [8.11, 0.46, 7.83], "Ta87": [3.06, 9.19, 9.05], "Ta88": [5.53, 8.94, 0.55], "Ta89": [11.35, 10.69, 7.07], "Ta90": [5.21, 6.3, 6.72], "Ta91": [6.24, 5.57, 9.9], "Ta92": [4.51, 6.12, 1.58], "Ta93": [7.18, 3.6, 6.96], "Ta94": [10.26, 9.18, 2.29], "Ta95": [4.57, 1.22, 8.19], "Ta96": [10.3, 2.02, 4.45], "Ta97": [7.61, 0.88, 2.38], "Ta98": [10.47, 4.8, 6.7], "Ta99": [0.14, 7.77, 8.89], "Ta100": [9.44, 8.26, 5.37], "Ta101": [1.36, 0.01, 3.9], "Ta102": [2.2, 5.79, 4.43], "Ta103": [6.16, 9.85, 5.91], "Ta104": [2.3, 9.15, 1.49], "Cl105": [9.59, 8.35, 9.29]}}, "gap_in_hse06_ev": 4.89, "gap_in_r2scan_ev": 3.77, "levels": [{"charges": "+1/0", "above_valence_edge_in_hse06_ev": 4.64, "below_conduction_edge_in_hse06_ev": 0.25, "above_valence_edge_in_r2scan_ev": 3.81, "notes_on_hse06": ["Here the spin changes on the atoms beside the Cl, and hardly on the Cl itself."]}, {"charges": "0/−1", "above_valence_edge_in_hse06_ev": 4.18, "below_conduction_edge_in_hse06_ev": 0.71, "above_valence_edge_in_r2scan_ev": 3.49, "notes_on_hse06": ["Here a carrier lies mainly on the film's atoms beyond the defect's first neighbours at charge −1, in a trap that the film has anyway or that the defect made."]}, {"charges": "+1/−1", "above_valence_edge_in_hse06_ev": 4.41, "below_conduction_edge_in_hse06_ev": 0.48, "above_valence_edge_in_r2scan_ev": 3.65, "notes_on_hse06": ["Here a carrier lies mainly on the film's atoms beyond the defect's first neighbours at charge −1, in a trap that the film has anyway or that the defect made."]}], "vertical_levels": [{"from_charge": "0", "to_charge": "+1", "above_valence_edge_in_hse06_ev": 3.64, "below_conduction_edge_in_hse06_ev": 1.25}], "states_in_hse06": [{"charge": "+1", "unpaired_electrons": 0, "lowest_of_the_charges_tried_at_fermi_levels": "below 4.41 eV", "formation_energy_in_hse06_ev": -0.6, "formation_energy_in_r2scan_ev": 0.1, "correction_included_in_hse06_ev": 0.14, "bonds_of_the_added_Cl": "Ta at 2.43, Ta at 2.67, Ta at 2.75 Å", "unpaired_electrons_tried_in_either_method": [0], "starts": {"HSE06": 1, "r²SCAN": 8}, "largest_force_ev_per_angstrom": 0.039, "relaxed_positions_of_atoms_that_moved_over_0.15_angstrom": {"O6": [4.73, 9.55, 4.9], "O9": [0.66, 3.94, 7.54], "O13": [8.71, 11.07, 9.48], "O16": [3.1, 0.27, 9.21], "O29": [0.28, 6.44, 7.49], "O32": [1.18, 9.64, 8.4], "O35": [0.38, 6.64, 10.3], "O44": [2.52, 7.68, 9.2], "O47": [7.75, 6.38, 9.64], "O48": [4.61, 10.63, 7.6], "O49": [7.01, 0.47, 6.24], "O63": [3.35, 8.59, 7.08], "O67": [5.55, 7.03, 8.65], "O74": [6.06, 7.95, 6.61], "Ta83": [7.31, 7.94, 8.44], "Ta87": [3.3, 9.47, 8.82], "Ta90": [5.06, 6.26, 6.73], "Ta95": [4.6, 1.3, 8.31], "Ta99": [0.73, 7.64, 8.78], "Cl105": [9.75, 8.49, 9.36]}}, {"charge": "0", "unpaired_electrons": 1, "carriers": "on or beside the defect", "formation_energy_in_hse06_ev": 4.03, "formation_energy_in_r2scan_ev": 3.91, "bonds_of_the_added_Cl": "Ta at 2.43, Ta at 2.62, Ta at 2.72 Å", "atoms_with_most_spin": [{"atom": "Ta99", "spin": 0.63, "from_the_added_atom_angstrom": 2.4, "bonds": "O at 1.87, O at 1.91, O at 1.94, O at 2.10, Cl at 2.43, O at 2.80 Å"}], "other_minima": [{"uncorrected_energy_over_this_in_hse06_ev": -0.26, "unpaired_electrons": 1, "carriers": "some trapped elsewhere in the film"}], "unpaired_electrons_tried_in_either_method": [1], "starts": {"HSE06": 3, "r²SCAN": 12}, "largest_force_ev_per_angstrom": 0.038, "relaxed_positions_of_atoms_that_moved_over_0.15_angstrom": {"O6": [4.73, 9.55, 4.9], "O9": [0.66, 3.92, 7.47], "O13": [8.7, 11.09, 9.48], "O14": [4.68, 9.27, 10.06], "O16": [3.11, 0.3, 9.23], "O29": [0.03, 6.36, 7.61], "O32": [1.2, 9.71, 8.41], "O35": [0.5, 6.55, 10.29], "O44": [2.53, 7.77, 9.27], "O47": [7.75, 6.37, 9.63], "O48": [4.61, 10.65, 7.58], "O49": [7.02, 0.47, 6.23], "O63": [3.39, 8.58, 7.09], "O67": [5.55, 7.05, 8.65], "O68": [3.49, 5.56, 7.49], "O72": [10.78, 8.84, 6.67], "O74": [6.07, 7.95, 6.6], "Ta83": [7.33, 7.94, 8.43], "Ta87": [3.29, 9.46, 8.84], "Ta90": [5.04, 6.27, 6.73], "Ta99": [0.69, 7.7, 8.74], "Cl105": [9.71, 8.52, 9.35]}}, {"charge": "−1", "unpaired_electrons": 2, "carriers": "some trapped elsewhere in the film", "lowest_of_the_charges_tried_at_fermi_levels": "above 4.41 eV", "formation_energy_in_hse06_ev": 8.21, "formation_energy_in_r2scan_ev": 7.41, "correction_included_in_hse06_ev": -0.05, "bonds_of_the_added_Cl": "Ta at 2.44, Ta at 2.62, Ta at 2.82 Å", "atoms_with_most_spin": [{"atom": "Ta83", "spin": 0.49, "from_the_added_atom_angstrom": 2.6, "bonds": "O at 1.87, O at 1.99, O at 2.04, O at 2.09, O at 2.16, O at 2.42, Cl at 2.62 Å"}, {"atom": "Ta98", "spin": 0.35, "from_the_added_atom_angstrom": 4.6, "bonds": "O at 1.89, O at 1.97, O at 1.99, O at 2.03, O at 2.08, O at 2.08 Å"}, {"atom": "Ta84", "spin": 0.26, "from_the_added_atom_angstrom": 6.4, "bonds": "O at 1.94, O at 1.96, O at 2.02, O at 2.04, O at 2.06, O at 2.10, O at 2.33 Å"}, {"atom": "Ta90", "spin": 0.14, "from_the_added_atom_angstrom": 5.6, "bonds": "O at 1.89, O at 1.92, O at 1.96, O at 2.05, O at 2.08, O at 2.14 Å"}], "other_minima": [{"uncorrected_energy_over_this_in_hse06_ev": 0.05, "unpaired_electrons": 0}, {"uncorrected_energy_over_this_in_hse06_ev": 0.24, "unpaired_electrons": 2}], "unpaired_electrons_tried_in_either_method": [0, 2], "starts": {"HSE06": 3, "r²SCAN": 17}, "largest_force_ev_per_angstrom": 0.016, "relaxed_positions_of_atoms_that_moved_over_0.15_angstrom": {"O9": [0.71, 3.97, 7.42], "O13": [8.7, 11.05, 9.49], "O14": [4.64, 9.23, 10.09], "O16": [3.07, 0.28, 9.24], "O22": [10.07, 6.43, 5.41], "O29": [0.26, 6.46, 7.5], "O32": [1.15, 9.64, 8.43], "O35": [0.33, 6.62, 10.32], "O42": [8.5, 7.62, 6.84], "O44": [2.5, 7.68, 9.23], "O47": [7.72, 6.33, 9.6], "O48": [4.57, 10.64, 7.64], "O49": [6.99, 0.49, 6.25], "O60": [8.28, 5.33, 3.77], "O67": [5.45, 7.06, 8.69], "O74": [6.02, 7.99, 6.59], "Ta83": [7.34, 7.84, 8.29], "Ta87": [3.28, 9.46, 8.86], "Ta91": [6.09, 5.57, 9.91], "Ta95": [4.57, 1.31, 8.32], "Ta99": [0.7, 7.63, 8.81], "Ta103": [6.32, 9.82, 5.87]}}]}